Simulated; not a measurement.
{"formula": "RuSn2", "space_group": "I4/mcm", "property": "orbital make-up of the electronic states", "method": {"name": "r²SCAN, with Löwdin's projections of the states", "program": "our DFT code", "known_error": "In our tests on 61 crystals, our DFT code and VASP agreed within 0.05 eV on a centre and 1 point on a share nine times in ten, but another choice of orbitals often changes a share by 10 to 60% of itself, and typically moves a centre by 0.1 eV, or by 0.3 for an early metal's d and 0.7 for a metal's p."}, "notes": ["Our DFT code projects the states on free atoms' orbitals, made orthogonal by Löwdin's method, and our own script averages over energy, so counts and shares are approximate.", "A shell's centre is the mean energy of the middle 80% of its filled states, over all its element's atoms, and its marks are the means around their 10% and 90% points. Its count includes its share of the bonds, so a formally empty shell has one too.", "Energies are from the Fermi level, and states are counted down to −12 eV, or −17 for Sn 5s and Sn 5p. A shell may have gaps between its marks, so its centre is a mean and needn't be a level. Weight in a distant band can pull a mark far out, and the centre too.", "Densities of states are of both spins, and are converged to about 5%, except beside narrow peaks and in dips. Those at the Fermi level are averaged over about 0.1 eV, so beside a steep edge they take in its tail.", "The rest of the states lies in shells that aren't named, such as most elements' outer s, or in no orbital, as between the atoms. Most metals' empty p shells aren't projected on, so their neighbours' counts and shares take in part of that weight.", "These states are calculated without spin–orbit coupling, which would split Sn 5p."], "values": {"filled_shells": {"Ru 4d": {"electrons_per_atom": 7.6, "centre_eV": -2.16, "lower_mark_eV": -4.7, "upper_mark_eV": -0.5}, "Sn 5s": {"electrons_per_atom": 1.4, "centre_eV": -7.35, "lower_mark_eV": -10.3, "upper_mark_eV": -2.8}, "Sn 5p": {"electrons_per_atom": 2.4, "centre_eV": -3.58, "lower_mark_eV": -8.4, "upper_mark_eV": -0.8}}, "states_at_the_fermi_level_per_eV_per_atom": 0.57, "mean_states_per_eV_per_atom_in_ranges_from_the_fermi_level": {"−1.5 to 0 eV": 0.84, "−0.3 to 0 eV": 0.73, "0 to 0.3 eV": 0.46, "0 to 1.5 eV": 0.38}, "shares_at_the_fermi_level_percent": {"Ru 4d": 58, "Sn 5p": 31, "Sn 5s": 7, "the rest": 4}, "states_at_the_fermi_level_per_eV_per_atom_of_its_element": {"Ru 4d": 0.99, "Sn 5s": 0.059, "Sn 5p": 0.27}}, "structure": {"cell": {"a": 6.378, "c": 5.774}, "sites": [["Ru", "4a", 0, 0, 0.25], ["Sn", "8h", 0.1632, 0.6632, 0]], "relaxed_in": "r²SCAN", "starting_structure": "a calculated one from the Materials Project"}, "ground_state": {"method": "r²SCAN", "program": "our DFT code", "energy_above_hull_meV_per_atom": 68, "magnetic_order": "none"}, "notes_on_the_results": {"notes": ["Within 1.5 eV of the Fermi level the density of states, per eV and atom and averaged over about 0.1 eV, is highest (1.17) at −0.60 eV. It stays above half of that from −1.38 to −0.03 eV. Within 1.5 eV of the Fermi level it is lowest (0.26) at +1.45 eV."]}, "run_times": {"this_property": ["Our DFT code, r²SCAN single point with density of states (6 atoms, 8×8×8 k-mesh, 15×15×15 k-mesh for the density of states): 37 s on 4 vCPUs (AMD EPYC)."]}}